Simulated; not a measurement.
{"formula": "Pd14GaTe", "space_group": "Amm2", "property": "electric field gradients and quadrupole couplings", "method": {"name": "r²SCAN", "program": "our DFT code", "known_error": "In our tests on 74 crystals, 83 quadrupole couplings of various elements lay typically 10% from the measured ones, and within 25% four times in five, though small ones can be far off."}, "notes": ["The gradients are for atoms at rest. Vzz is the tensor's principal value of largest size. A coupling is the size of eQVzz/h, for the isotope's tabulated quadrupole moment Q (Stone, IAEA, INDC(NDS)-0833, 2021). A site's number counts its element's sites in the structure's order.", "Spin–orbit coupling is left out, which can move the gradients at and beside Te. In our tests it moved some heavy elements' by next to nothing, and Bi's in Bi₂Se₃ by over half."], "caution": "Some of these results are doubtful; see the notes after them.", "structure": {"cell": {"a": 8.901, "b": 5.921, "c": 9.318}, "sites": [["Pd", "2a", 0, 0, -0.0002], ["Pd", "2a", 0, 0, 0.5], ["Pd", "4c", 0.2426, 0, 0.69], ["Pd", "4c", 0.2488, 0, 0.19], ["Pd", "4d", 0, 0.2477, 0.252], ["Pd", "4e", 0.5, 0.2467, 0.636], ["Pd", "8f", 0.2604, 0.2434, 0.4391], ["Ga", "2b", 0.5, 0, 0.3726], ["Te", "2b", 0.5, 0, 0.8806]], "relaxed_in": "r²SCAN", "starting_structure": "a calculated one from the Alexandria database"}, "values": {"sites": {"Pd1": {"Vzz_1e21_V_per_m2": -2.99, "asymmetry": 0.69, "isotope": "105Pd", "quadrupole_coupling_size_MHz": 47.7, "highest_NQR_line_MHz": 13.3}, "Pd2": {"Vzz_1e21_V_per_m2": null}, "Pd3": {"Vzz_1e21_V_per_m2": 3.28, "asymmetry": 0.85, "isotope": "105Pd", "quadrupole_coupling_size_MHz": 52.4, "highest_NQR_line_MHz": 14.2}, "Pd4": {"Vzz_1e21_V_per_m2": 2.94, "asymmetry": 0.86, "isotope": "105Pd", "quadrupole_coupling_size_MHz": 47.0, "highest_NQR_line_MHz": 12.7}, "Pd5": {"Vzz_1e21_V_per_m2": null}, "Pd6": {"Vzz_1e21_V_per_m2": -7.58, "asymmetry": 0.96, "isotope": "105Pd", "quadrupole_coupling_size_MHz": 121, "highest_NQR_line_MHz": 32.2}, "Pd7": {"Vzz_1e21_V_per_m2": 5.47, "asymmetry": 0.48, "isotope": "105Pd", "quadrupole_coupling_size_MHz": 87.3, "highest_NQR_line_MHz": 25.1}, "Ga": {"Vzz_1e21_V_per_m2": 5.69, "asymmetry": 0.86, "Vzz_axis": "along b (towards a neighbouring Te)", "isotope": "69Ga", "quadrupole_coupling_size_MHz": 23.5, "highest_NQR_line_MHz": 13.2}, "Te": {"Vzz_1e21_V_per_m2": -6.79, "asymmetry": 0.83}}}, "ground_state": {"method": "r²SCAN", "program": "our DFT code", "energy_above_hull_meV_per_atom": 86, "magnetic_order": "none"}, "notes_on_the_results": {"notes": ["In 10²¹ V/m², Vzz comes out as +0.98 (asymmetry 0.17) at Pd2 and +0.82 (asymmetry 0.88) at Pd5. That isn't given as a value, since it changes much with the k-points.", "By Löwdin's projections, Ga's p orbital along the axis of Vzz holds 0.61 electrons, and the two across it 0.77 each on average. These counts move charge from anions to cations, so they compare only between sites with like neighbours, and to about 0.03 electron. In our tests an imbalance of under 0.2 electron followed the gradient poorly.", "The gradient at Pd1, Pd3, Pd4, Pd6 and Pd7 is what is left of large parts that cancel. In our repeats of gradients over 0.3 × 10²¹ V/m² that passed our other checks, our DFT code's and VASP's sizes differed by over a quarter at 3 of 36 sites of Pd and 12 of 55 of Pt.", "At Pd1, Pd3, Pd4, Pd6, Pd7 and Te, a coarser mesh of k-points may change the gradient by up to a quarter, or by 0.04 × 10²¹ V/m² where it is small.", "Where the asymmetry is near 1, Vzz's sign and axis say little."]}, "run_times": {"this_property": ["Our DFT code, r²SCAN single point with electric field gradients, 2 runs (16 atoms): 54 s (360 k-points) and 2.0 min (864 k-points) on 16 vCPUs (Intel Xeon).", "Our DFT code, r²SCAN single point (16 atoms, 1,008 k-points): 3.0 min on 16 vCPUs (Intel Xeon).", "Together these used 94 vCPU-minutes."]}}